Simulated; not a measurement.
{"formula": "CdNiSnO4", "space_group": "Imma", "property": "Bader charges", "method": {"name": "r²SCAN+U (U = 2.4 eV on Ni), with Bader's analysis of the density", "program": "our DFT code", "known_error": "In our tests on over 100 crystals, our DFT code's and VASP's mean charges of an element differed by 0.01 e in the median, and by about 0.3 e at most, in perchlorates, where our DFT code's match a calculation with all the electrons."}, "notes": ["A Bader charge is not an oxidation state: in a salt it's usually smaller, and in an alloy it also counts how the atoms share the space.", "Our own script averages the atoms' charges, and gives any maximum of the density on a bond between two like atoms of a non-metal or metalloid to those atoms.", "The values leave out spin–orbit coupling.", "The remaining notes are on the crystal's structure and ground state.", "In our tests on oxides of divalent Mn or Ni, the gap in r²SCAN with a U was mostly too narrow, by up to 1.8 eV.", "r²SCAN+U can choose the wrong magnetic order, or give one to a crystal that really has none."], "values": {"mean_charges_e": {"Cd": 1.28, "Ni": 1.32, "Sn": 2.51, "O": -1.28}, "mean_basin_volumes_Å3": {"Cd": 17.0, "Ni": 9.3, "Sn": 10.1, "O": 12.9}}, "structure": {"cell": {"a": 6.232, "b": 6.38, "c": 8.86}, "sites": [["Cd", "4e", 0, 0.25, 0.638], ["Ni", "4c", 0.25, 0.25, 0.25], ["Sn", "4a", 0, 0, 0], ["O", "8h", 0, 0.0332, 0.2287], ["O", "8i", 0.2196, 0.25, 0.0091]], "relaxed_in": "r²SCAN+U (U = 2.4 eV on Ni)", "starting_structure": "a calculated one from the Alexandria database"}, "ground_state": {"method": "r²SCAN+U", "program": "our DFT code", "energy_above_hull_meV_per_atom": 0, "magnetic_order": "antiferromagnetic"}, "run_times": {"this_property": ["Our DFT code, r²SCAN+U single point with Bader charges (28 atoms, 108 k-points, spin-polarised): 23 s on 16 vCPUs (AMD EPYC)."]}}